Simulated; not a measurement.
{"formula": "SrNi2Ir", "space_group": "R3m", "property": "optical response and colour of a metal", "method": {"name": "r²SCAN", "program": "dft", "known_error": "In our tests on 21 metals, its reflectance near 633 nm missed the measured one by 4 percentage points in the median, but by 19 to 28 in copper, TiN and AuAl₂, and in an earlier test by 38 in VN."}, "notes": ["The spectrum is that of independent particles, without local fields or spin–orbit coupling. The free electrons' damping isn't calculated, but taken as 0.1 eV. The transitions between bands are smeared by 0.1 eV, and their lifetimes, which would smooth peaks and dips, are left out.", "These are the figures of the magnetic order that is given, and can change much with that order. The plasma energy and colour can be far off if the moments are false.", "The lowest plasmon is taken as the first energy at which ε₁ rises through zero with an ε₂ under 2, or under 5 if that zero is sharp. The strongest peak of energy loss can lie far higher."], "caution": "The crystal's structure or ground state is in some doubt; see the notes after the results.", "values": {"unscreened_plasma_energy_of_free_electrons_eV": 2.65, "least_unscreened_plasma_energy_over_polarisations_eV": 1.43, "polarisation_of_plasmon_and_onset": "across c", "lowest_plasmon_eV": 7.52, "interband_onset_eV": null, "reflectance_percent": {"450 nm": 51, "550 nm": 55, "633 nm": 58, "650 nm": 59}, "permittivity_at_633_nm": {"ε1": -6.1, "ε2": 15}, "interband_ε2": {"0.5 eV": 59, "0.75 eV": 44, "1 eV": 38, "1.25 eV": 38, "1.5 eV": 33, "2 eV": 14, "3 eV": 11, "5 eV": 5.4}, "plasmonic_quality_−ε1/ε2_at_633_nm": 0.4, "colour_CIELAB": {"L*": 79, "a*": 1, "b*": 3, "C*": 4}, "sunlight_absorbed_by_an_opaque_piece_percent": 43, "daylight_through_a_10_nm_film_percent": 28, "width_of_hyperbolic_range_eV": 0.0, "absorption_of_a_small_sphere_in_water_um2_per_um3": {"400 to 700 nm": 14, "700 to 1350 nm": 2.8}, "mean_interband_ε2_from_800_to_2500_nm": 41}, "structure": {"cell": {"a": 4.167, "c": 15.787}, "sites": [["Sr", "3a", 0, 0, 0], ["Ni", "3a", 0, 0, 0.1786], ["Ni", "3a", 0, 0, 0.4933], ["Ir", "3a", 0, 0, 0.8156]], "relaxed_in": "r²SCAN", "starting_structure": "a calculated one from the Alexandria database"}, "ground_state": {"method": "r²SCAN", "program": "dft", "energy_above_hull_meV_per_atom": 49, "magnetic_order": "ferromagnetic", "kind_of_order_is_decided_in_this_method": false}, "notes_on_the_results": {"notes": ["A reflectance is a flat surface's at normal incidence, and the colour is that of its mirror reflection in daylight. They and ε are means over polarisations. The film is free-standing, and the sunlight is AM1.5G. The sphere is far smaller than the wavelength, and a value for a range is a mean over photon energy.", "The crystal is so anisotropic that the film is calculated from the whole tensor of ε, and not from its mean. The film's value is the daylight that passes through flat grains which are much wider than the wavelength, averaged over all their orientations, for unpolarised light that falls face on. A single crystal 10 nm thick would pass 22 to 34%, depending on its orientation. A film whose grains are far smaller than its thickness would pass 29%, by Bruggeman's effective medium. We haven't tested either model of the grains against a measured film, and grains of a size between them can give a value outside both.", "The free electrons' plasma energy is 2.65 eV (3.1 across c and 1.4 along c). The plasmon is given for light polarised across c, where the crystal conducts best. That polarisation's ε₁ first rises through zero at 0.28 eV, but with an ε₂ of 127 that is too damped to count as a plasmon. The lowest zero that is sharp, or has little loss, is the plasmon at 7.52 eV. By axis, the lowest plasmons are: 7.52 eV (a zero at 0.28 eV is too damped) across c and none under 8 eV (a zero at 0.38 eV is too damped) along c.", "For light polarised across c, the ε₂ of the transitions between bands is already over 1 at 0.3 eV, the lowest energy that is looked at, so no onset is given. A clear window, in which it stays under 1 just above the plasmon, is looked for only where the plasmon lies under 5 eV.", "At 633 nm, by axis, ε is −15 + 19i across c and 11 + 7.2i along c. Depending on the polarisation, it reflects 70% across c and 34% along c, a contrast of 36 points.", "The absorption of a small sphere of it in water has no strong, clear peak between 0.5 and 5 eV, but rises to 101 μm² per μm³ by 5 eV. The sphere's plasmon needs ε₁ near −3.5 and a small ε₂.", "From 1.17 eV to 4.51 eV, ε₁ is negative for one polarisation and positive for another, and that is the widest of several such stretches. But to count as hyperbolic it has to be larger in size than ε₂ in both, and no such range is 0.05 eV wide. Within that stretch it comes nearest at 1.76 eV, where ε is −20 + 25i across c and 12 + 6.7i along c.", "The remaining notes are on the crystal's structure and ground state.", "Another structure of this formula, one from Alexandria in space group R-3m, lies 25 meV per atom below the crystal.", "The magnetic order is undecided, since the lowest states are too close to rank with confidence. DFT often gives a metal weak moments that the real one lacks, so this one's may not be real."]}, "run_times": {"this_property": ["r²SCAN single point with independent-particle optics (4 atoms, 3,456 k-points, 77 bands, k·p interpolation between the k-points, spin-polarised): 3.5 min on 16 vCPUs (Intel Xeon)."]}}